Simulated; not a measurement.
{"formula": "Tl2InAlF6", "space_group": "R-3", "property": "band gap", "method": {"name": "HSE06, without phonons or spin–orbit coupling, but for the values that name the coupling", "program": "dft", "known_error": "In our tests on ten halides of Tl or Pb, HSE06 without spin–orbit coupling missed the measured gap by 0.3 eV on average, either way."}, "notes": ["HSE06's band edges were sought on its k-mesh, at points where the ground state's bands lie at or near their edges, and where its own levels pointed to a narrower gap. So a place that symmetry doesn't fix is usually taken from those bands, and is only rough.", "The change that spin–orbit coupling makes to the gap is from HSE06 made self-consistent with it.", "In our tests on five halides of Tl or Pb, HSE06's gap with the coupling was 0.4 to 1.0 eV narrower than the measured one.", "Coordinates of k are in the reciprocal axes of the conventional cell."], "values": {"band_gap_eV": 3.61, "gap_type": "indirect", "valence_top_at": "Γ", "conduction_bottom_at": "near k = (0.73, −0.47, 0.49)", "least_direct_gap_eV": 4.04, "least_direct_gap_at": "near k = (0.73, −0.47, 0.49)", "band_gap_with_spin_orbit_eV": 3.44, "least_direct_gap_with_spin_orbit_eV": 3.87}, "structure": {"cell": {"a": 6.436, "c": 14.138}, "sites": [["Tl", "6c", 0, 0, 0.2533], ["In", "3a", 0, 0, 0], ["Al", "3b", 0, 0, 0.5], ["F", "18f", 0.0605, 0.2535, 0.5753]], "relaxed_in": "r²SCAN", "starting_structure": "a calculated one from the Alexandria database"}, "ground_state": {"method": "r²SCAN", "program": "dft", "energy_above_hull_meV_per_atom": 46, "band_gap_eV": 3.09, "band_gap_with_spin_orbit_eV": 2.89, "magnetic_order": "none"}, "run_times": {"this_property": ["HSE06 single point with band energies, 2 runs (10 atoms, 3×3×3 k-mesh): 14 s (bands at 2 k-points) and 19 s (bands at 4 k-points) on 16 vCPUs (Intel Xeon).", "HSE06+SOC single point with band energies (10 atoms, 3×3×3 k-mesh, bands at 2 k-points): 2.2 min on 16 vCPUs (Intel Xeon).", "Together these used 44 vCPU-minutes."]}}